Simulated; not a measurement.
{"formula": "TaCoRu2", "space_group": "P4/mmm", "property": "magnetocrystalline anisotropy and orbital moments", "method": {"name": "r²SCAN with spin–orbit coupling, in the projected form, by second variation, summed by tetrahedra", "program": "dft", "known_error": "On 20 ferromagnetic metals in our tests, given their measured structures and orders, it had the measured easy direction for 16 and the anisotropy constant within a factor of two for 10, but another order can reverse its sign. r²SCAN has no unique form for spins that can tilt. On 60 random magnets with small cells, in the DFT code but with smearing, older PAW data and coarser k-meshes, the spin–orbit part in its multicollinear form, which we trust less, differed from the projected form's by a median of 21%, and had the other sign for 6. In the projected form, second variation came within 10% of self-consistent runs for 56 of the 58 of those that had both."}, "notes": ["With so heavy an element, second variation can be a third off a self-consistent result.", "The anisotropy is for 0 K, and includes the dipolar energy. We haven't tested the orbital moments against measurements.", "The remaining notes are on the crystal's structure and ground state.", "r²SCAN puts the magnetic metals Cr, Fe and Co too low in energy beside many of their compounds, so one that has been made can seem unstable, most of all where that element is among its competing phases.", "r²SCAN can give a metal moments that are too large, or that the real one lacks, and can choose the wrong order."], "caution": "The crystal's structure or ground state is in some doubt; see the notes after the results.", "structure": {"cell": {"a": 3.845, "c": 3.732}, "sites": [["Ta", "1a", 0, 0, 0], ["Co", "1c", 0.5, 0.5, 0], ["Ru", "2e", 0, 0.5, 0.5]], "relaxed_in": "r²SCAN", "starting_structure": "a calculated one from the Alexandria database"}, "values": {"anisotropy_constant_MJ_per_m3": -1.32, "anisotropy_energy_meV_per_magnetic_atom": -0.46, "easy_plane_at_right_angles_to": "c", "direction_is_clear_of_the_k_point_error": true, "orbital_moments_μB": {"spins along c": {"Co": 0.082, "Ru": 0.004}, "spins along a": {"Co": 0.08, "Ru": 0.017}}}, "ground_state": {"method": "r²SCAN", "program": "dft", "energy_above_hull_meV_per_atom": 98, "magnetic_order": "antiferromagnetic"}, "notes_on_the_results": {"notes": ["In the calculated order, spins are parallel out to 3.73 Å, and opposed in half of the Co–Co pairs at 3.84 Å and in half at 5.36 Å. The real crystal's pattern can be another.", "Spin–orbit coupling is added to the collinear state by second variation. In r²SCAN the spin moments within atomic spheres are Co ±1.43; Ru ±0.09 and 0.00 μB.", "The spins lie in the plane at right angles to c. Along c they cost 0.46 meV per magnetic atom more, so K = −1.32 MJ/m³, to within about 0.06 from the k-points and how they are summed. Within the plane, a is easier than b by 0.06 meV per magnetic atom. The order has less symmetry than the crystal, and this is for the domain whose spins are reversed by the shortest step along b and kept by that along a.", "In meV per magnetic atom, the energy along a less that along c is made of −0.42 from spin–orbit coupling in second variation with smearing, −0.03 from removing the smearing and +0.00 from the dipolar fields between the atoms (without a sample's shape). Half the change in each element's spin–orbit energy is Ta −0.14, Co −0.08, Ru −0.13. That splits what two elements cause together equally between them, and would add up to the first part if second order were exact.", "Orbital moments are means over a site's atoms, projected on orthogonalised (Löwdin) atomic orbitals, in second variation, and positive where parallel to the atom's spin.", "The dipolar part is summed over the spin density of the run without spin–orbit coupling. It leaves out each atom's field on itself, taking an atom to be all the points that lie nearest to it.", "In its projected form, r²SCAN sees the spin density only along the direction that is being tested, so a tilt of the spins away from that direction has no exchange field.", "The finest k-mesh has 3,920 points. The directions' energies are summed on it by tetrahedra, which have no smearing but converge more slowly with the k-mesh. The density, the spin and orbital moments and the elements' shares have a Gaussian smearing of 0.1 eV. The PAW data and the cutoff, of 561 eV, are the defaults of the DFT code.", "The remaining notes are on the crystal's structure and ground state.", "In its magnetic order, a distortion strains the crystal by up to 0.5%, which is averaged out in the structure that is given."]}, "run_times": {"this_property": ["r²SCAN single point (8 atoms, 490 k-points, spin-polarised): 29 s on 8 vCPUs (Intel Xeon).", "NumPy and SciPy, dipolar sum over the spin density: 3 s on 8 vCPUs (Intel Xeon).", "r²SCAN single point with force-theorem magnetic anisotropy, continued from the converged state (8 atoms, 490 k-points, 3,920-point k-mesh for the non-self-consistent bands, spin-polarised): 3.6 min on 8 vCPUs (Intel Xeon).", "Together these used 33 vCPU-minutes."]}}